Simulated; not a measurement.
{"material": "amorphous Zr₅₀N₄₀Ir₁₀", "nominal_atomic_percent": {"Ir": 10.0, "N": 40.0, "Zr": 50.0}, "how_its_cells_were_made": "The learned potential PET-MAD-S 1.6 cooled 6 melts of about 100 atoms (starting temperature 3900 to 4200 K) at 86 to 92 K/ps, with its pressure corrected to DFT's, to 45% of their starting temperature, and then to 300 K in a few ps. VASP, in r²SCAN at one k-point, without spin, then relaxed each glass's atoms and volume at 0 K. Springs keep nitrogen atoms from pairing while a cell is hot, so a real melt might lose that nitrogen as gas. So fast a quench leaves more disorder than a real glass has, and the composition may really crystallise or unmix.", "cell": "Number 1 of 6. One cell's values scatter about the glass's.", "atoms_in_the_cell": {"Ir": 10, "N": 40, "Zr": 50}, "structure": {"method": "A learned potential's quench, relaxed in r²SCAN by VASP.", "cubic_cell_side_angstrom": 11.515, "positions_angstrom": {"Ir": [[8.1, 2.61, 2.17], [5.55, 3.97, 8.6], [5.4, 10.6, 5.59], [6.72, 6.41, 8.62], [1.64, 9.06, 4.52], [7.41, 3.84, 4.65], [3.89, 3.98, 0.77], [6.54, 4.76, 1.46], [1.61, 2.47, 11.17], [6.72, 8.25, 6.51]], "N": [[11.02, 8.57, 1.75], [9.8, 10.62, 9.73], [11.2, 3.27, 5.48], [3.18, 6.45, 9.45], [2.45, 11.0, 2.7], [9.42, 4.8, 10.79], [2.59, 7.38, 0.55], [10.18, 7.73, 7.66], [8.58, 2.11, 9.58], [1.62, 8.52, 7.88], [1.23, 11.11, 8.83], [3.98, 9.56, 9.19], [3.59, 4.0, 5.7], [7.08, 10.98, 1.2], [3.72, 6.71, 6.48], [11.14, 2.19, 8.3], [8.76, 7.8, 10.71], [2.44, 2.38, 3.38], [10.19, 10.74, 6.85], [6.96, 10.56, 9.71], [0.52, 5.06, 9.16], [0.03, 8.1, 10.19], [4.92, 5.88, 4.02], [9.33, 6.41, 4.57], [0.37, 5.56, 0.97], [5.31, 8.36, 1.01], [10.95, 0.75, 3.38], [2.9, 7.76, 3.3], [3.87, 0.85, 8.55], [1.06, 5.53, 6.17], [4.85, 1.41, 3.08], [10.12, 11.21, 0.9], [9.27, 4.85, 7.9], [2.07, 0.92, 6.16], [9.7, 9.99, 4.16], [7.07, 10.96, 4.21], [1.62, 10.35, 0.25], [7.87, 8.0, 2.42], [10.83, 3.68, 2.79], [4.52, 0.51, 0.04]], "Zr": [[5.45, 10.9, 8.2], [9.63, 0.82, 8.12], [2.16, 8.29, 10.16], [3.31, 0.31, 4.42], [6.43, 1.41, 4.54], [9.93, 4.92, 1.33], [4.42, 3.59, 3.56], [1.71, 5.35, 10.9], [5.46, 5.31, 6.18], [0.56, 7.62, 6.4], [5.68, 10.17, 11.34], [4.52, 7.74, 8.15], [4.87, 5.62, 10.5], [8.0, 8.91, 8.96], [2.52, 10.34, 7.17], [1.05, 7.2, 2.06], [9.79, 2.36, 4.35], [8.31, 10.25, 5.76], [11.02, 5.19, 4.45], [11.17, 4.19, 7.39], [11.19, 9.55, 8.42], [11.33, 11.0, 5.15], [4.34, 2.29, 6.9], [9.75, 8.11, 3.35], [6.41, 9.44, 2.82], [2.67, 5.91, 4.66], [4.38, 8.22, 4.92], [0.36, 10.54, 2.16], [1.76, 2.9, 5.32], [0.17, 0.13, 10.74], [1.44, 3.98, 2.22], [7.08, 6.31, 3.72], [6.0, 1.43, 1.35], [10.54, 3.12, 10.14], [2.93, 1.21, 1.59], [7.84, 3.37, 7.45], [8.75, 6.51, 6.6], [10.2, 9.07, 11.41], [7.55, 3.74, 10.75], [10.15, 6.42, 9.52], [8.49, 0.39, 10.99], [4.3, 6.61, 1.97], [3.01, 11.13, 10.27], [1.65, 1.65, 8.35], [7.17, 7.23, 0.54], [2.63, 5.18, 7.71], [3.23, 9.32, 1.63], [8.73, 11.39, 2.69], [4.27, 2.35, 10.19], [10.74, 1.87, 1.53]]}}, "density": {"method": "The volume that VASP's r²SCAN gave after the learned potential's quench.", "known_error": "Against 31 measured amorphous metals it was 3% high on average, and its root-mean-square error in a change was 9%.", "g_per_cm3": 7.66}, "resistivity": {"method": "Calculated by the Kubo–Greenwood formula, in r²SCAN without spin, by our plane-wave PAW DFT code, at 500 eV on a shifted 3×3×3 mesh. The formula's delta function is broadened to a half-width of 0.1 eV at 1/e of its height. The conductivity is averaged over the axes. The structure is VASP's relaxed one, with no thermal motion, so the temperature enters only by the Fermi function. Spin–orbit coupling, localisation beyond the cell, and a real sample's impurities, voids and surfaces are left out.", "known_error": "It narrowly missed our bar on 93 measured amorphous metals with under 40% of Mn, Fe and Co. It was about 10% low on average, and the root-mean-square error of the logarithm was 26% (32% among films), against 53% for one constant. By a split made afterwards, the 71 that are based on transition metals give 21% against 28%, with 83% of clearly different pairs in the right order, where our bar is 85%. All ten that measure over 300 µΩ cm came out at 0.4 to 0.7 of that. Only one of the 93 held nitrogen, and none was a boride or phosphide of an early transition metal.", "cautions": ["Some of these results are doubtful; see the notes after them."], "at_300_k_microohm_cm": 383.0, "at_other_broadenings_microohm_cm": {"0.05 eV": 420.0, "0.2 eV": 339.0, "0.4 eV": 310.0}, "notes_on_the_results": {"cautions": ["In this cell, the program found no broadening at which the conductivity is level at 300 K.", "The ten checked alloys that were calculated at over 200 µΩ cm came out at 0.5 to 1.4 of their measured values, and mostly too low."]}}, "density_of_states": {"method": "Our sums over the same levels, in r²SCAN without spin, by our plane-wave PAW DFT code, each broadened by exp(−x²/s²) with s = 0.15 eV, and counting both spins.", "known_error": "It wasn't checked against measurements. A measured Sommerfeld coefficient is larger than the bare one, by the electrons' coupling to vibrations and spins.", "at_the_fermi_level_per_ev_and_atom": 0.41}, "run_times": ["r²SCAN ground state and Kubo–Greenwood sums in our DFT code (100 atoms): 160 s on 16 vCPUs (AMD EPYC)."]}